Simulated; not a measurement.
{"formula": "Y5GeSe4", "space_group": "Immm", "property": "relaxed structure and formation energy", "method": {"name": "r²SCAN", "program": "dft", "known_error": "On compounds other than oxides and halides in our tests, it missed measured formation enthalpies by 0.06 eV per atom and volumes by 1.6% on average. Its competing phases and elements may have used any of our builds. Put on one zero, their energies agreed within 0.13 meV per atom in nine of ten, but about one magnetic run in fifty ended in another state."}, "notes": ["A learned potential took the relaxation's first steps, and DFT finished it. No distortion of lower symmetry was looked for, except any that an order of spins or orbitals brings, so the crystal may be unstable against one.", "The hull is built from a list of measured and predicted phases of these elements, in the same method. Most of those were relaxed by a learned potential and then loosely by DFT, which in a few left the potential's cell as it was.", "In our tests the cohesive energies of 22 transition metals missed by 0.4 eV per atom on average, and a compound carries its elements' errors in proportion.", "The states at the Fermi level are averaged over about 0.1 eV.", "A label such as Y1 counts that element's sites, in the structure's order.", "The formation energy is relative to hcp Y (ferromagnetic in r²SCAN, unlike the real metal; the moments lower that metal by about 40 meV per Y atom), diamond Ge and trigonal Se."], "values": {"formation_energy_eV_per_atom": -1.892, "energy_above_hull_meV_per_atom": 19, "cohesive_energy_eV_per_atom": 5.35, "band_gap_eV": 0.0, "states_at_fermi_level_per_eV_per_atom": 0.38, "unenhanced_sommerfeld_coefficient_mJ_per_K2_per_mol_of_atoms": 0.89, "density_g_per_cm3": 5.69, "volume_Å3_per_atom": 24.31, "magnetic_order": "none", "dimensions_of_bonding": 3, "is_polar": false, "nearest_neighbours_Å": {"Y–Ge": 2.84, "Y–Se": 2.89}, "neighbours": {"Y1": "2 Ge at 2.89 Å and 4 Se at 2.93 Å", "Y2": "6 Se at 2.89 Å [YSe₆ octahedron]", "Y3": "2 Ge at 2.84 Å and 4 Se (2 at 2.89 and 2 at 2.96 Å)", "Ge": "6 Y (4 at 2.84 and 2 at 2.89 Å) [octahedron]", "Se1": "6 Y (4 at 2.89 and 2 at 2.93 Å)", "Se2": "6 Y (4 at 2.89 and 2 at 2.96 Å)"}, "shortest_distances_of_other_pairs_Å": {"Y–Y": 3.91}, "lowest_mixture_of_other_formulas": [{"formula": "Y6GeSe5", "space_group": "C2/m", "share_of_atoms": 0.6, "formation_energy_eV_per_atom": -1.931, "structure_is_from": "Alexandria"}, {"formula": "Y4GeSe3", "space_group": "I4/mmm", "share_of_atoms": 0.4, "formation_energy_eV_per_atom": -1.881, "structure_is_from": "Alexandria"}], "energy_above_that_mixture_meV_per_atom": 19}, "structure": {"cell": {"a": 4.105, "b": 5.777, "c": 20.497}, "sites": [["Y", "2a", 0, 0, 0], ["Y", "4i", 0, 0, 0.2007], ["Y", "4i", 0, 0, 0.4046], ["Ge", "2d", 0.5, 0, 0.5], ["Se", "4j", 0.5, 0, 0.1018], ["Se", "4j", 0.5, 0, 0.3003]], "relaxed_in": "r²SCAN", "before_relaxation": {"source": "a calculated one from the Alexandria database", "space_group": "Immm", "cell": {"a": 4.118, "b": 5.793, "c": 20.566}, "sites": [["Y", "2a", 0, 0, 0], ["Y", "4i", 0, 0, 0.1999], ["Y", "4i", 0, 0, 0.4044], ["Ge", "2d", 0.5, 0, 0.5], ["Se", "4j", 0.5, 0, 0.1014], ["Se", "4j", 0.5, 0, 0.3003]]}}, "notes_on_the_results": {"notes": ["Through its 4 Se, Y1 shares edges with 4 Y, and corners with 12 Y (Y–Se–Y 88 to 179°). Through its 6 Se, Y2 shares edges with 12 Y, and corners with 6 Y (Y–Se–Y 179°). Through its 4 Se, Y3 shares edges with 5 Y, and corners with 10 Y (Y–Se–Y 88 to 179°). That count leaves out Ge.", "Another structure of this formula, one from Alexandria in space group I4/m, lies 19 meV per atom below the crystal. That structure has a formation energy of −1.911 eV per atom and 24.3 Å³ per atom, and is listed with 10 atoms in its primitive cell. On its own mesh of k-points, that structure's gap is zero in r²SCAN.", "No lower state came from starting with parallel or opposed spins."]}, "run_times": {"relaxation_and_ground_state": ["The learned potential PET-MAD, first guess at the structure, which DFT may not use (10 atoms): 10 s on 4 vCPUs (AMD EPYC).", "r²SCAN single point, 10 runs (10 atoms): from 14 s (200 k-points, light settings) to 31 s (200 k-points, spin-polarised, light settings) on 4 vCPUs (AMD EPYC), summing to 3.1 min.", "r²SCAN single point, 4 runs (20 atoms, spin-polarised, light settings): from 18 s to 24 s (both of those: 100 k-points) on 16 vCPUs (AMD EPYC), summing to 85 s.", "r²SCAN relaxation, 2 runs (10 atoms): 12 s (160 k-points, 5 steps) and 14 s (392 k-points, 4 steps) on 16 vCPUs (AMD EPYC).", "r²SCAN single point with band energies (10 atoms, 240 k-points, bands at 176 k-points): 11 s on 16 vCPUs (AMD EPYC).", "Together these used 45 vCPU-minutes."]}}